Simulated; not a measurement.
{"formula": "Sr2GdOsO6", "space_group": "P2_1/c", "property": "Bader charges", "method": {"name": "r²SCAN, with Bader's analysis of the density", "program": "our DFT code", "known_error": "In our tests on over 100 crystals, our DFT code's and VASP's mean charges of an element differed by 0.01 e in the median, and by about 0.3 e at most, in perchlorates, where our DFT code's match a calculation with all the electrons."}, "notes": ["A Bader charge is not an oxidation state: in a salt it's usually smaller, and in an alloy it also counts how the atoms share the space.", "Our own script averages the atoms' charges, and gives any maximum of the density on a bond between two like atoms of a non-metal or metalloid to those atoms.", "The values leave out spin–orbit coupling.", "The remaining notes are on the crystal's structure and ground state.", "The magnetic orders were compared without spin–orbit coupling, which is strong on Os, and can change which is lowest.", "r²SCAN can choose the wrong magnetic order, or give one to a crystal that really has none."], "caution": "The crystal's structure or ground state is in some doubt; see the notes after the results.", "structure": {"cell": {"a": 5.806, "b": 5.879, "c": 10.048, "beta": 124.88}, "sites": [["Sr", "4e", 0.26, 0.0386, 0.7506], ["Gd", "2a", 0, 0, 0], ["Os", "2d", 0.5, 0, 0.5], ["O", "4e", 0.1893, 0.0226, 0.2687], ["O", "4e", 0.2709, 0.6952, 0.0408], ["O", "4e", 0.3523, 0.229, 0.0437]], "relaxed_in": "r²SCAN", "starting_structure": "a calculated one from the Open Quantum Materials Database"}, "values": {"mean_charges_e": {"Sr": 1.62, "Gd": 2.1, "Os": 2.35, "O": -1.28}, "mean_basin_volumes_Å3": {"Sr": 16.6, "Gd": 14.0, "Os": 10.7, "O": 13.8}}, "ground_state": {"method": "r²SCAN", "program": "our DFT code", "energy_above_hull_meV_per_atom": 0, "magnetic_order": "antiferromagnetic"}, "notes_on_the_results": {"notes": ["The remaining notes are on the crystal's structure and ground state.", "Without a U, the gap in r²SCAN of a compound with moments on an open d shell can be several times too narrow."]}, "run_times": {"this_property": ["Our DFT code, r²SCAN single point with Bader charges (40 atoms, 80 k-points, spin-polarised): 2.4 min on 16 vCPUs (Intel Xeon)."]}}